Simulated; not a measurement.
{"material": "amorphous SiO₂/largely crystalline HfO₂ with an oxide layer of 50% Hg and 50% Zr", "family": "dipole layers between amorphous silica and largely crystalline hafnia", "design": {"dopant": "Zr", "codopant": "Hg", "share": 50}, "added_cations_1e14_per_cm2": {"Hg": 3.63, "Zr": 3.63}, "method": "Learned potentials made this structure. NEP89 quenched the two films, and PET-MAD relaxed them, and then, with every mass set to 25 u, melted the middle of the stack at 5000 K, held it at 3200 K for 4.5 ps, cooled it to 1400 K in 9 ps and then to 100 K, and relaxed it. r²SCAN at 500 eV (PAW, Γ point, dipole correction) then relaxed it for up to 12 steps, towards 0.12 eV/Å. Atoms tagged 0 stayed where the potentials put them, and those tagged 2 moved as one body. The undoped stacks' and crystalline oxides' values were calculated beforehand in the DFT code, with the same PAW files. A threshold shift is the vacuum step of a blank, which is the same stack with a layer of HfO₂, less this stack's.", "check_against_measurements": "This method missed its check: for six elements, differences between mean shifts were 0.32 V off, where 0.25 was allowed and predicting no change gives 0.44. That supports a large change's direction, and not its size. The other quantities are unchecked. No measured shift was compared for Hg. No measured shift was compared for Zr.", "limits": "There is no silicon channel, gate metal or fixed charge, and the layer was put at the interface by hand. The potentials have no explicit long-range electrostatics. PET-MAD's energies favour large dipoles more than r²SCAN's do, so it probably exaggerates differences between layers. The slab's free faces can set its gap. The melt's height is fixed by an assumed volume for each oxide, which the added thickness mostly repeats.", "note": "This is one small glass. Its step scatters from glass to glass by 0.6 to 1.2 V, depending on the layer, so only the mean of many is a prediction. A state's shares are as the DFT code divides it among the atoms, and another division would give other shares.", "zero_of_the_shifts": "The blank only adds HfO₂ to HfO₂, which should shift nothing, yet its vacuum step lies 0.26 ± 0.05 V from that of the stack with no layer, for an unknown cause. So the zero of these shifts is unsure by about that much, and those from the blank were mostly more negative than the measured ones.", "r2SCAN": {"vacuum_step_hafnia_less_silica_eV": 0.023, "slab_gap_eV": 0.822, "highest_filled_state_shares": {"Si": 0.0, "O": 0.94, "Hf": 0.06, "Hg": 0.0, "Zr": 0.0}, "lowest_empty_state_shares": {"Si": 0.03, "O": 0.47, "Hf": 0.01, "Hg": 0.48, "Zr": 0.0}, "threshold_shift_V": -1.183, "largest_force_left_eV_per_angstrom": 2.384, "dopants": {"Hg": {"effective_coordination_number": 3.03, "oxygen_bond_angstrom": 2.166, "share_of_its_oxygens_on_Si": 0.7, "share_of_its_oxygens_on_Hf": 0.5}, "Zr": {"effective_coordination_number": 5.08, "oxygen_bond_angstrom": 2.084, "share_of_its_oxygens_on_Si": 0.2, "share_of_its_oxygens_on_Hf": 0.8}}, "Si_O_Si_bridges": 39, "oxygens_on_one_Si": 18, "O_O_bonds": 0}, "structure_from_the_learned_potentials": {"cell_angstrom": [10.5, 10.5, 30.0], "elements": "Si Si O O Si O Si O Si Si O O O O O O Si O O Si O O Si O O O O O Si O O O O Si O O Si Si O O Si O Si Si O O Si Si O O O O O O Si O O O O O O O Si O O Si O Si Si O O Si O O O O O O Hf O Hf O O O Hf O O O O O O O Hf O O Hf O O O Hf O Hf Hf Hf Hf O Hf O Hf Hf O Hf O O O O O Hf O O Hf Hf O O Hf Hf O O O O O O O O O Hf Hf O O O Hf O Hf Hf O O O Hg Zr Hg O O O Hg Zr Zr O O O O Hg O O Zr", "tags": "01010000111000011101111001001111111001100001110001010110001110011110111022211112211121111122122211112122122121122121211221212111121112221121111211111111111111111111", "positions_angstrom": [[4.026, 0.804, 6.423], [0.342, 5.344, 15.18], [7.85, 9.579, 5.577], [7.919, 6.886, 10.071], [6.425, 9.243, 6.335], [7.815, 1.216, 8.791], [9.622, 6.257, 6.252], [5.628, 2.714, 9.07], [4.294, 7.51, 11.31], [3.213, 2.217, 11.088], [1.458, 6.584, 9.039], [0.784, 2.546, 5.732], [5.471, 4.987, 5.783], [0.204, 5.222, 5.552], [9.85, 6.064, 7.871], [5.352, 7.577, 10.039], [7.11, 2.377, 9.617], [4.464, 8.644, 12.478], [6.724, 6.075, 7.844], [6.473, 6.487, 9.433], [10.442, 4.68, 10.155], [3.656, 3.68, 10.465], [9.403, 3.519, 10.627], [9.876, 7.841, 5.905], [8.093, 5.905, 5.743], [2.213, 9.93, 13.091], [2.8, 4.302, 5.671], [1.184, 4.244, 7.745], [5.429, 5.27, 13.198], [7.06, 1.952, 11.175], [1.823, 9.504, 9.347], [2.217, 1.65, 9.911], [1.532, 4.757, 14.295], [4.754, 4.036, 9.356], [5.785, 5.119, 9.948], [3.598, 0.368, 7.956], [8.024, 10.09, 8.7], [1.481, 7.994, 9.908], [4.467, 4.797, 14.423], [4.524, 2.376, 6.267], [1.084, 0.961, 6.035], [5.212, 10.276, 5.951], [9.383, 9.387, 6.147], [8.83, 8.057, 10.817], [8.703, 3.753, 12.123], [4.369, 1.157, 11.35], [1.238, 4.073, 6.133], [2.177, 0.593, 8.745], [4.113, 4.438, 7.924], [4.419, 9.798, 14.768], [6.049, 7.687, 5.936], [2.74, 7.629, 10.895], [2.629, 0.649, 5.554], [8.274, 9.463, 10.165], [7.302, 2.939, 12.455], [6.734, 9.429, 7.937], [9.28, 9.691, 7.752], [1.032, 0.646, 7.623], [8.172, 3.613, 9.542], [10.122, 2.086, 10.613], [10.456, 8.012, 10.569], [10.432, 10.447, 5.454], [4.257, 4.004, 6.366], [8.532, 7.999, 12.4], [6.66, 5.971, 14.021], [1.865, 1.472, 16.858], [9.888, 6.32, 14.353], [0.467, 5.274, 8.765], [3.437, 9.039, 13.709], [1.102, 6.194, 16.387], [7.829, 4.736, 18.509], [6.55, 6.152, 6.25], [5.48, 9.905, 23.734], [7.946, 8.486, 22.392], [2.931, 10.029, 23.848], [4.051, 10.233, 19.91], [10.312, 4.669, 18.786], [6.212, 2.019, 18.584], [2.982, 7.289, 16.493], [10.454, 10.056, 23.891], [9.782, 1.482, 23.538], [4.881, 7.043, 15.946], [0.262, 8.343, 21.93], [1.414, 10.161, 20.057], [9.549, 4.82, 23.405], [7.985, 6.424, 20.436], [8.597, 1.42, 16.907], [7.019, 8.873, 14.858], [1.272, 10.456, 16.657], [10.488, 5.0, 21.65], [3.042, 6.686, 23.775], [7.97, 4.634, 22.221], [7.635, 6.92, 18.466], [0.546, 3.145, 23.684], [8.415, 6.512, 23.866], [6.702, 10.09, 22.165], [9.671, 7.419, 18.256], [3.934, 8.692, 17.628], [5.362, 5.232, 21.676], [4.389, 4.955, 19.115], [5.51, 1.43, 21.929], [4.924, 1.452, 19.982], [4.185, 8.368, 23.286], [1.875, 3.141, 22.159], [5.675, 8.984, 16.254], [2.698, 8.395, 21.872], [1.587, 10.092, 22.241], [7.268, 1.954, 13.721], [4.237, 1.182, 23.539], [0.202, 1.452, 19.663], [1.788, 6.929, 20.126], [9.607, 8.161, 23.443], [0.355, 6.572, 23.747], [5.46, 8.373, 21.686], [2.776, 4.933, 21.931], [7.124, 8.842, 17.885], [5.763, 1.872, 24.546], [7.479, 0.333, 18.341], [6.092, 0.383, 16.732], [8.633, 3.092, 24.247], [6.911, 6.46, 22.348], [8.927, 4.532, 20.211], [8.021, 1.002, 22.817], [1.279, 2.928, 20.324], [4.305, 5.069, 23.44], [2.875, 3.319, 14.205], [2.693, 7.872, 14.591], [1.549, 8.22, 17.856], [9.457, 10.326, 18.76], [3.461, 3.146, 23.609], [7.633, 6.502, 16.407], [8.933, 2.535, 19.637], [6.776, 0.113, 20.202], [5.534, 6.898, 23.722], [2.715, 1.277, 22.017], [1.668, 6.596, 22.177], [5.205, 2.203, 16.675], [2.93, 5.877, 18.116], [5.993, 4.425, 24.226], [4.484, 2.243, 14.868], [0.868, 6.258, 18.478], [5.727, 6.285, 18.511], [10.342, 9.198, 17.373], [6.822, 2.939, 23.307], [1.8, 2.239, 15.442], [9.624, 8.816, 15.531], [4.724, 4.132, 17.324], [9.12, 1.096, 14.84], [8.204, 7.393, 14.311], [0.585, 9.402, 14.182], [0.732, 2.108, 17.854], [4.608, 6.142, 12.136], [9.924, 4.198, 15.906], [10.23, 1.239, 12.49], [2.826, 8.82, 19.464], [8.822, 3.397, 17.293], [4.102, 3.231, 20.028], [0.117, 1.162, 21.825], [2.409, 2.595, 12.445], [6.047, 3.963, 12.479], [5.342, 0.809, 13.204], [6.987, 3.506, 16.216], [3.398, 1.548, 17.461], [6.032, 5.327, 16.121]]}, "structure_after_r2SCAN": {"cell_angstrom": [10.5, 10.5, 30.0], "elements": "Si Si O O Si O Si O Si Si O O O O O O Si O O Si O O Si O O O O O Si O O O O Si O O Si Si O O Si O Si Si O O Si Si O O O O O O Si O O O O O O O Si O O Si O Si Si O O Si O O O O O O Hf O Hf O O O Hf O O O O O O O Hf O O Hf O O O Hf O Hf Hf Hf Hf O Hf O Hf Hf O Hf O O O O O Hf O O Hf Hf O O Hf Hf O O O O O O O O O Hf Hf O O O Hf O Hf Hf O O O Hg Zr Hg O O O Hg Zr Zr O O O O Hg O O Zr", "tags": "01010000111000011101111001001111111001100001110001010110001110011110111022211112211121111122122211112122122121122121211221212111121112221121111211111111111111111111", "positions_angstrom": [[4.026, 0.804, 6.423], [0.223, 5.7, 15.023], [7.85, 9.579, 5.577], [7.899, 6.946, 10.1], [6.425, 9.243, 6.335], [7.815, 1.216, 8.791], [9.622, 6.257, 6.252], [5.628, 2.714, 9.07], [4.26, 7.576, 11.245], [3.15, 2.353, 11.014], [1.415, 6.614, 9.048], [0.784, 2.546, 5.732], [5.471, 4.987, 5.783], [0.204, 5.222, 5.552], [9.85, 6.064, 7.871], [5.312, 7.599, 9.97], [7.13, 2.4, 9.6], [4.381, 8.773, 12.36], [6.724, 6.075, 7.844], [6.474, 6.515, 9.418], [10.546, 4.591, 10.155], [3.646, 3.779, 10.402], [9.441, 3.509, 10.64], [9.876, 7.841, 5.905], [8.093, 5.905, 5.743], [1.945, 9.949, 12.89], [2.8, 4.302, 5.671], [1.184, 4.244, 7.745], [5.357, 5.434, 13.238], [7.008, 2.114, 11.203], [1.783, 9.552, 9.413], [2.143, 1.699, 9.876], [1.309, 5.168, 14.008], [4.799, 4.07, 9.329], [5.843, 5.122, 9.955], [3.598, 0.368, 7.956], [8.024, 10.09, 8.7], [1.43, 8.005, 9.923], [4.278, 5.066, 14.384], [4.524, 2.376, 6.267], [1.084, 0.961, 6.035], [5.212, 10.276, 5.951], [9.383, 9.387, 6.147], [8.793, 8.122, 10.85], [8.695, 3.966, 12.055], [4.238, 1.233, 11.301], [1.238, 4.073, 6.133], [2.177, 0.593, 8.745], [4.113, 4.438, 7.924], [4.122, 10.11, 14.576], [6.049, 7.687, 5.936], [2.7, 7.651, 10.879], [2.629, 0.649, 5.554], [8.28, 9.52, 10.177], [7.336, 3.139, 12.436], [6.734, 9.429, 7.937], [9.28, 9.691, 7.752], [1.032, 0.646, 7.623], [8.256, 3.583, 9.506], [9.989, 1.984, 10.778], [10.428, 8.056, 10.624], [10.432, 10.447, 5.454], [4.257, 4.004, 6.366], [8.487, 8.165, 12.424], [6.542, 6.208, 14.054], [1.627, 1.909, 16.705], [9.847, 6.943, 14.495], [0.467, 5.274, 8.765], [3.315, 9.182, 13.524], [1.095, 6.307, 16.272], [7.466, 5.159, 18.281], [6.55, 6.152, 6.25], [5.125, 10.36, 23.508], [7.591, 8.941, 22.166], [2.575, 10.484, 23.621], [3.626, 10.677, 19.746], [9.942, 5.119, 18.515], [5.875, 2.461, 18.406], [2.868, 7.543, 16.418], [10.098, 10.511, 23.664], [9.427, 1.937, 23.312], [4.745, 7.419, 15.793], [-0.085, 8.829, 21.723], [1.067, 10.529, 19.722], [9.194, 5.274, 23.179], [7.709, 6.894, 20.254], [8.315, 1.933, 16.799], [6.787, 9.214, 14.701], [1.047, 10.901, 16.409], [10.149, 5.414, 21.434], [2.686, 7.141, 23.549], [7.615, 5.089, 21.995], [7.421, 7.493, 18.346], [0.19, 3.6, 23.458], [8.06, 6.967, 23.639], [6.346, 10.545, 21.938], [9.449, 7.936, 18.046], [3.736, 9.098, 17.431], [5.015, 5.712, 21.371], [4.197, 5.45, 19.164], [5.154, 1.885, 21.703], [4.55, 1.884, 19.769], [3.83, 8.823, 23.06], [1.52, 3.596, 21.932], [5.379, 9.447, 16.142], [2.342, 8.85, 21.646], [1.231, 10.547, 22.015], [7.424, 2.186, 13.736], [3.882, 1.637, 23.312], [-0.131, 1.9, 19.483], [1.268, 7.399, 19.944], [9.252, 8.616, 23.216], [-0.0, 7.026, 23.52], [5.087, 8.789, 21.458], [2.42, 5.388, 21.705], [6.818, 9.333, 17.725], [5.407, 2.327, 24.32], [7.192, 0.85, 18.158], [5.83, 0.858, 16.499], [8.277, 3.546, 24.02], [6.556, 6.915, 22.122], [8.581, 4.955, 19.974], [7.665, 1.457, 22.59], [0.96, 3.388, 20.09], [3.949, 5.524, 23.214], [2.655, 3.704, 14.017], [2.522, 8.057, 14.422], [1.342, 8.592, 17.564], [9.145, 10.783, 18.635], [3.106, 3.601, 23.383], [7.543, 6.958, 16.343], [8.602, 2.971, 19.44], [6.362, 0.547, 19.976], [5.178, 7.353, 23.496], [2.36, 1.732, 21.791], [1.313, 7.051, 21.951], [4.926, 2.701, 16.535], [2.739, 6.465, 18.24], [5.638, 4.88, 24.0], [4.254, 2.536, 14.689], [0.556, 6.685, 18.27], [5.53, 6.77, 18.344], [10.18, 9.744, 17.308], [6.467, 3.394, 23.081], [1.616, 2.767, 15.342], [9.241, 9.436, 15.483], [4.463, 4.594, 17.288], [8.404, 0.596, 14.643], [7.947, 7.685, 14.351], [0.396, 8.971, 14.109], [0.472, 2.52, 17.676], [4.595, 6.239, 12.083], [9.667, 4.594, 15.57], [11.103, 0.934, 11.96], [2.556, 9.151, 19.28], [8.592, 3.84, 17.052], [3.79, 3.689, 19.897], [-0.219, 1.602, 21.595], [2.319, 2.779, 12.331], [6.05, 4.107, 12.602], [5.221, 1.16, 13.155], [6.694, 3.926, 16.015], [3.15, 1.988, 17.365], [5.882, 5.758, 16.286]]}, "run_times": ["melt and quench of 2 cells with the learned potential PET-MAD, 64 runs (164 atoms): 2,432 to 6,068 s each on 4 vCPUs (AMD EPYC, Intel Xeon).", "r²SCAN relaxation, 117 runs (164 atoms): 139 to 2,108 s each on 16 vCPUs (AMD EPYC, Intel Xeon).", "HSE06 single point, 2 runs (164 atoms): 415 to 482 s each on 16 vCPUs (AMD EPYC)."]}